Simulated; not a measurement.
{"formula": "TiRu", "space_group": "Pm-3m", "property": "relaxed structure and ground state", "method": {"name": "optB86b-vdW", "program": "VASP 6.6.1", "in_general": "The crystal is relaxed with density functional theory in VASP, a plane-wave PAW code, using optB86b-vdW, a nonlocal van der Waals functional, with spin. DFT starts from a learned potential's guess (PET-MAD or PET-OMat) where that lies near the starting structure, and from the starting structure too where the guess goes far. A few collinear magnetic orders are tried wherever a moment survives, and the relaxation keeps the starting symmetry unless such an order lowers it. All this is at 0 K, for perfectly ordered crystals, without zero-point energy, spin–orbit coupling or a Hubbard U. VASP gives the energies, forces and stresses, and our own optimiser moves the atoms and the cell, with the stress corrected for the finite cutoff."}, "values": {"volume_Å3_per_atom": 14.34, "density_g_per_cm3": 8.63, "formation_energy_eV_per_atom": -0.76, "band_gap_eV": 0.0, "magnetic_order": "none"}, "structure": {"cell": {"a": 3.061}, "sites": [["Ti", "1a", 0, 0, 0], ["Ru", "1b", 0.5, 0.5, 0.5]], "relaxed_in": "optB86b-vdW", "starting_structure": "a measured one from the Crystallography Open Database", "before_relaxation": {"space_group": "Pm-3m", "cell": {"a": 3.07}, "sites": [["Ti", "1a", 0, 0, 0], ["Ru", "1b", 0.5, 0.5, 0.5]]}}, "measured": ["Measured at an unlisted temperature: a = 3.070 Å (Russian Metallurgy, page 155, 1973; COD 1537946). The relaxed volume is 0.9% smaller."], "notes_on_the_results": {"notes": ["Relaxed TiRu: space group Pm-3m, 2 atoms in the primitive cell, 14.34 Å³ per atom, 8.63 g/cm³", "Neighbours: Ti has 8 Ru at 2.65 Å and 6 Ti at 3.06 Å. Ru has 8 Ti at 2.65 Å and 6 Ru at 3.06 Å.", "Formation energy: −0.760 eV per atom, from ω-Ti (space group P6/mmm; optB86b-vdW puts this form 11 meV per atom lower than hcp Ti) and hcp Ru (space group P6_3/mmc).", "Magnetism: no moments. No lower state came from starting with parallel spins.", "Band gap (optB86b-vdW): none, so it is a metal. Its electrons could fill whole bands, but these overlap the next by at least 1.61 eV. The density of states at the Fermi level, averaged over about 0.1 eV, is 0.26 per eV per atom."]}, "run_times": {"this_calculation": ["VASP, optB86b-vdW single point, 3 runs (2 atoms, light settings): from 11 s (1,372 k-points) to 22 s (1,372 k-points, spin-polarised) on 16 vCPUs (AMD EPYC), summing to 46 s.", "The learned potential PET-OMat, finite-difference Hessian to precondition DFT's relaxation, 2 runs (2 atoms): 11 to 13 s each on 4 vCPUs (AMD EPYC).", "VASP, optB86b-vdW relaxation, 2 runs (2 atoms, 3 steps): 36 s (1,458 k-points) and 61 s (3,456 k-points) on 16 vCPUs (AMD EPYC).", "VASP, optB86b-vdW single point with band energies (2 atoms, 1,458 k-points, bands at 140 k-points): 23 s on 16 vCPUs (AMD EPYC).", "Together these used 46 vCPU-minutes."]}}